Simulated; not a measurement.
{"material": "amorphous P₀.₆Hf₀.₄O₁.₉₇N₀.₂₂ on 4H-SiC", "family": "amorphous insulators on GaN and silicon carbide", "design": {"channel": "4H-SiC", "host": "P", "guest": "Hf", "share": 0.4, "nitrogen": 0.1}, "what": "one cell of amorphous P₀.₆Hf₀.₄O₁.₉₇N₀.₂₂", "formula": "Hf14N7O70P21", "method": "Quenched from the melt with the learned potential PET-MAD, which also gave the vibrations, and relaxed with its cell in r²SCAN (our DFT code). The gap with vibrations is from one snapshot, so its difference from the gap at rest is noisy. A gap is at Γ. It passes over one filled level for every 20 anions, and up to as many empty ones that are spread over fewer than ten atoms. The optical permittivity is from r²SCAN in VASP.", "check_against_measurements": {"summary": "Barriers for holes were compared with 18 photoemission values from three groups, mostly of simple oxides on GaN. A change of insulator within one group's values was 0.63 eV off, against 1.03 eV for predicting no change, but among the metal oxides alone it was hardly better than predicting no change. Barriers for electrons failed the same check (1.6 eV off, no better than no change), and oxynitrides, the interface's own dipole and the other properties are unchecked.", "properties": {"barrier for holes": {"bar": "missed, with an error in a change of 0.63 eV, where 0.5 was allowed and predicting no change gives 1.03", "least_change_taken_as_resolved": "0.65 eV"}}, "failed": {"barrier for electrons": "an error in a change of 1.63 eV, against a bar of 0.50 and 1.60 for predicting no change"}}, "known_limit": "Against 12 measured cases on GaN and SiC, ten of this method's conduction edges were within about 0.8 eV, as often high as low. MgO's was about 3 eV too low, and that of an oxide of Al and Ti 1.5 eV too high. So a change in the barrier for electrons between insulators was no better than predicting none.", "caveats": ["By our own rule, a cell is partly crystallised if its cations' strongest Bragg peak is over half a perfect crystal's. Glassy ones have 0.15 to 0.4 of it, and some lie between.", "The hybrid's gaps of these glasses can miss those of real films by about 2 eV either way. Silica's is 9.9 eV against a measured 8.9 (Afanas'ev and Stesmans, 2000), and MgO's barriers on GaN are 2.3 eV for holes and 0.1 for electrons, against a measured 1.2 and 2.8 (Supardan and colleagues, 2019)."], "quench_ps": 13.8, "partly_crystallised": false, "density_g_cm3": 3.887, "optical_permittivity_zz": 2.531, "gap_ev": {"r2scan": 4.41, "hse06": 5.567, "dielectric_dependent_pbe0": 7.747, "dielectric_dependent_pbe0_with_vibrations": 7.649}, "cations": {"Hf": {"anions_around": 6.0, "median_bond_angstrom": 2.097}, "P": {"anions_around": 4.0, "median_bond_angstrom": 1.549}}, "largest_force_left_ev_angstrom": 0.056, "structure_from_learned_potential": {"lattice_angstrom": [[12.273, 0.0, 0.0], [0.0, 12.273, 0.0], [0.0, 0.0, 12.273]], "sites_fractional": [["O", 0.6257, 0.719, 0.231], ["Hf", 0.4618, 0.9062, 0.7232], ["O", 0.6314, 0.7081, 0.0009], ["P", 0.1632, 0.4436, 0.6819], ["N", 0.9612, 0.6645, 0.9214], ["O", 0.8325, 0.6845, 0.1068], ["O", 0.0144, 0.604, 0.3464], ["P", 0.9111, 0.5722, 0.8428], ["O", 0.499, 0.057, 0.6843], ["O", 0.1109, 0.0506, 0.0458], ["P", 0.4363, 0.2458, 0.46], ["O", 0.3737, 0.2066, 0.748], ["O", 0.2209, 0.901, 0.9696], ["O", 0.4334, 0.6431, 0.2309], ["O", 0.3258, 0.9766, 0.2524], ["O", 0.1341, 0.5597, 0.7124], ["O", 0.5532, 0.9212, 0.872], ["O", 0.9166, 0.0521, 0.9676], ["O", 0.3469, 0.6968, 0.5734], ["P", 0.4079, 0.7801, 0.5005], ["O", 0.1955, 0.4361, 0.5634], ["O", 0.117, 0.7684, 0.8177], ["O", 0.2308, 0.0217, 0.6454], ["P", 0.0377, 0.6999, 0.4364], ["O", 0.5576, 0.7815, 0.6861], ["P", 0.1589, 0.9602, 0.5649], ["N", 0.0242, 0.8586, 0.9924], ["O", 0.1894, 0.9684, 0.4464], ["O", 0.8087, 0.6141, 0.3085], ["O", 0.4921, 0.1943, 0.1604], ["O", 0.7255, 0.738, 0.7808], ["P", 0.3162, 0.6098, 0.2498], ["P", 0.9479, 0.3586, 0.7601], ["Hf", 0.284, 0.279, 0.8796], ["O", 0.3126, 0.2734, 0.477], ["O", 0.1412, 0.8868, 0.1644], ["P", 0.5783, 0.3003, 0.8646], ["P", 0.9471, 0.9457, 0.9145], ["O", 0.0371, 0.9838, 0.8294], ["Hf", 0.3406, 0.4384, 0.4785], ["Hf", 0.2162, 0.7064, 0.6759], ["O", 0.8963, 0.4404, 0.4023], ["O", 0.1478, 0.8438, 0.6067], ["O", 0.9676, 0.4586, 0.8496], ["O", 0.8506, 0.873, 0.8884], ["O", 0.8013, 0.8421, 0.3197], ["Hf", 0.8288, 0.7231, 0.6372], ["O", 0.4135, 0.4817, 0.6118], ["N", 0.5556, 0.5936, 0.7824], ["P", 0.3671, 0.5054, 0.0523], ["Hf", 0.4626, 0.0514, 0.2514], ["O", 0.3124, 0.6257, 0.7998], ["O", 0.6772, 0.3625, 0.8806], ["O", 0.1604, 0.6939, 0.9965], ["Hf", 0.4235, 0.5062, 0.7669], ["Hf", 0.7761, 0.7255, 0.945], ["O", 0.7006, 0.5315, 0.1467], ["P", 0.9176, 0.9811, 0.5949], ["P", 0.4754, 0.163, 0.0416], ["N", 0.4965, 0.2281, 0.571], ["Hf", 0.6295, 0.8105, 0.3552], ["O", 0.1424, 0.2849, 0.9609], ["O", 0.377, 0.0042, 0.869], ["O", 0.0425, 0.0145, 0.5846], ["N", 0.9151, 0.7323, 0.479], ["O", 0.5187, 0.7398, 0.4586], ["O", 0.9049, 0.8719, 0.6562], ["O", 0.8995, 0.9467, 0.466], ["O", 0.3661, 0.2035, 0.9992], ["O", 0.7961, 0.5681, 0.89], ["P", 0.4609, 0.9496, 0.9513], ["Hf", 0.2237, 0.8649, 0.3096], ["N", 0.4843, 0.0312, 0.0512], ["O", 0.957, 0.2548, 0.8274], ["O", 0.2396, 0.7052, 0.2381], ["O", 0.0639, 0.3643, 0.6981], ["O", 0.337, 0.7958, 0.4001], ["P", 0.4782, 0.1801, 0.6858], ["O", 0.0793, 0.7938, 0.3696], ["Hf", 0.2183, 0.9714, 0.8066], ["Hf", 0.0564, 0.1606, 0.9207], ["O", 0.856, 0.3807, 0.69], ["Hf", 0.5598, 0.6253, 0.118], ["N", 0.3138, 0.8328, 0.7689], ["P", 0.0653, 0.7388, 0.9292], ["O", 0.5682, 0.9452, 0.3066], ["O", 0.4721, 0.3577, 0.4106], ["O", 0.5643, 0.2137, 0.9648], ["O", 0.5779, 0.223, 0.7617], ["P", 0.6218, 0.6791, 0.7203], ["O", 0.109, 0.6554, 0.524], ["O", 0.4679, 0.3643, 0.8557], ["P", 0.8036, 0.5901, 0.1786], ["O", 0.6889, 0.6408, 0.6188], ["O", 0.3931, 0.6239, 0.0095], ["O", 0.4179, 0.84, 0.9965], ["O", 0.2537, 0.4005, 0.7587], ["O", 0.9067, 0.5085, 0.1963], ["O", 0.4508, 0.1504, 0.3794], ["O", 0.8524, 0.0729, 0.6293], ["Hf", 0.3057, 0.7426, 0.9189], ["O", 0.2868, 0.5233, 0.1536], ["O", 0.1946, 0.1332, 0.8386], ["P", 0.844, 0.8359, 0.4343], ["O", 0.4793, 0.4716, 0.0931], ["O", 0.3028, 0.5447, 0.3549], ["O", 0.7397, 0.8212, 0.5056], ["P", 0.1287, 0.9292, 0.0516], ["O", 0.4198, 0.8882, 0.5599], ["O", 0.9132, 0.6139, 0.7239], ["P", 0.9111, 0.5302, 0.3278], ["O", 0.3102, 0.4366, 0.9697]]}, "structure_after_r2scan": {"lattice_angstrom": [[12.622, -0.238, 0.317], [-0.238, 12.126, 0.019], [0.317, 0.019, 12.204]], "sites_fractional": [["O", 0.6252, 0.7226, 0.2288], ["Hf", 0.4693, 0.9071, 0.7236], ["O", 0.6306, 0.7211, 0.9976], ["P", 0.1681, 0.4434, 0.6884], ["N", 0.962, 0.6715, 0.911], ["O", 0.8231, 0.692, 0.0964], ["O", 0.996, 0.6122, 0.3091], ["P", 0.9099, 0.5737, 0.8414], ["O", 0.5039, 0.061, 0.6844], ["O", 0.1137, 0.0518, 0.0578], ["P", 0.4402, 0.2481, 0.4582], ["O", 0.3797, 0.2091, 0.7436], ["O", 0.2199, 0.9025, 0.9791], ["O", 0.434, 0.643, 0.2335], ["O", 0.3307, 0.9723, 0.2508], ["O", 0.1422, 0.5625, 0.7147], ["O", 0.5474, 0.9269, 0.873], ["O", 0.9248, 0.0523, 0.9877], ["O", 0.3508, 0.6941, 0.5752], ["P", 0.4093, 0.7829, 0.4986], ["O", 0.2042, 0.4336, 0.5694], ["O", 0.1279, 0.7821, 0.8254], ["O", 0.2217, 0.0082, 0.6516], ["P", 0.0207, 0.6876, 0.4187], ["O", 0.5668, 0.7874, 0.6826], ["P", 0.1588, 0.9445, 0.5671], ["N", 0.0249, 0.8589, 0.0024], ["O", 0.195, 0.9631, 0.4489], ["O", 0.7956, 0.6069, 0.2938], ["O", 0.4936, 0.2058, 0.1582], ["O", 0.7268, 0.7369, 0.7738], ["P", 0.319, 0.606, 0.2555], ["P", 0.9537, 0.3531, 0.7722], ["Hf", 0.2898, 0.2787, 0.882], ["O", 0.3217, 0.2723, 0.4899], ["O", 0.1395, 0.8839, 0.1745], ["P", 0.5763, 0.31, 0.8567], ["P", 0.9533, 0.9481, 0.9281], ["O", 0.0422, 0.9892, 0.84], ["Hf", 0.3491, 0.4405, 0.4862], ["Hf", 0.2312, 0.7095, 0.6896], ["O", 0.89, 0.4353, 0.375], ["O", 0.156, 0.8223, 0.5999], ["O", 0.9639, 0.461, 0.8544], ["O", 0.8579, 0.8783, 0.8963], ["O", 0.8005, 0.8527, 0.3132], ["Hf", 0.8281, 0.7012, 0.623], ["O", 0.4165, 0.4854, 0.6197], ["N", 0.5478, 0.6041, 0.792], ["P", 0.3694, 0.5088, 0.0541], ["Hf", 0.4638, 0.0533, 0.2461], ["O", 0.3112, 0.6275, 0.8128], ["O", 0.6704, 0.3789, 0.8704], ["O", 0.1502, 0.6911, 0.0003], ["Hf", 0.4209, 0.5111, 0.7757], ["Hf", 0.7729, 0.7308, 0.9365], ["O", 0.6892, 0.5336, 0.1323], ["P", 0.92, 0.9636, 0.5963], ["P", 0.4745, 0.1726, 0.0411], ["N", 0.5056, 0.2287, 0.5618], ["Hf", 0.6313, 0.8201, 0.3492], ["O", 0.1524, 0.2858, 0.9708], ["O", 0.3767, 0.0105, 0.8744], ["O", 0.0441, 0.9903, 0.5863], ["N", 0.8999, 0.7247, 0.459], ["O", 0.5169, 0.7453, 0.452], ["O", 0.9029, 0.8492, 0.6514], ["O", 0.9006, 0.9406, 0.4662], ["O", 0.3686, 0.2105, 0.0031], ["O", 0.797, 0.5697, 0.8926], ["P", 0.4555, 0.956, 0.9532], ["Hf", 0.2269, 0.8593, 0.3131], ["N", 0.4805, 0.0394, 0.0521], ["O", 0.9662, 0.2545, 0.8471], ["O", 0.2453, 0.6997, 0.2417], ["O", 0.0681, 0.3647, 0.7072], ["O", 0.3376, 0.7972, 0.4042], ["P", 0.4837, 0.185, 0.6801], ["O", 0.08, 0.7884, 0.3711], ["Hf", 0.2225, 0.9711, 0.8155], ["Hf", 0.0639, 0.161, 0.9336], ["O", 0.8662, 0.3603, 0.7013], ["Hf", 0.5585, 0.6323, 0.1156], ["N", 0.3213, 0.8348, 0.7766], ["P", 0.0649, 0.742, 0.9334], ["O", 0.5668, 0.9498, 0.2974], ["O", 0.4735, 0.3633, 0.4064], ["O", 0.5619, 0.2196, 0.9554], ["O", 0.5792, 0.2353, 0.7513], ["P", 0.621, 0.6827, 0.7206], ["O", 0.0674, 0.6216, 0.5033], ["O", 0.4671, 0.367, 0.8537], ["P", 0.7911, 0.5912, 0.1632], ["O", 0.6822, 0.6313, 0.6195], ["O", 0.3912, 0.6321, 0.0165], ["O", 0.4103, 0.8462, 0.0038], ["O", 0.2518, 0.4013, 0.7654], ["O", 0.8891, 0.5091, 0.1692], ["O", 0.4483, 0.1529, 0.3753], ["O", 0.8621, 0.0552, 0.6408], ["Hf", 0.3012, 0.7444, 0.9317], ["O", 0.2916, 0.516, 0.1608], ["O", 0.2006, 0.134, 0.8451], ["P", 0.8376, 0.8345, 0.427], ["O", 0.4784, 0.4759, 0.0859], ["O", 0.3039, 0.5426, 0.3631], ["O", 0.7348, 0.817, 0.5006], ["P", 0.1273, 0.929, 0.0628], ["O", 0.423, 0.8897, 0.5623], ["O", 0.9101, 0.6054, 0.7188], ["P", 0.8989, 0.5284, 0.301], ["O", 0.3161, 0.4437, 0.9673]]}, "run_times": ["r²SCAN and HSE06 on the channel's crystal in our DFT code (8 atoms): 8 s on 16 vCPUs (Intel Xeon).", "melt, quench and vibrations of the glass with PET-MAD, 6 runs (112 atoms): 1,265 to 1,587 s each on 4 vCPUs (AMD EPYC, Intel Xeon).", "r²SCAN relaxation of the glass in our DFT code, 5 runs (112 atoms): 428 to 1,208 s each on 16 vCPUs (Intel Xeon).", "levels of the glass in our DFT code, once with HSE06 and twice with dielectric-dependent PBE0, 5 runs (112 atoms): 635 to 1,369 s each on 16 vCPUs (Intel Xeon).", "r²SCAN relaxation of the glass in our DFT code, with no result: 1,023 s on 16 vCPUs (Intel Xeon).", "melt and quench of the insulator on the channel with PET-MAD, 10 runs (275 atoms): 867 to 1,496 s each on 16 vCPUs (AMD EPYC, Intel Xeon).", "r²SCAN relaxation of the stack in our DFT code, 10 runs (371 atoms): 258 to 709 s each on 16 vCPUs (Intel Xeon)."]}